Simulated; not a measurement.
{"material": "amorphous Ti₀.₇Y₀.₃O₁.₈₅ on GaN", "family": "amorphous insulators on GaN and silicon carbide", "design": {"channel": "GaN", "host": "Ti", "guest": "Y", "share": 0.3, "nitrogen": 0}, "what": "one cell of amorphous Ti₀.₇Y₀.₃O₁.₈₅", "formula": "Ti24Y10O63", "method": "Quenched from the melt with the learned potential PET-MAD, which also gave the vibrations, and relaxed with its cell in r²SCAN (our DFT code). The gap with vibrations is from one snapshot, so its difference from the gap at rest is noisy. A gap is at Γ. It passes over one filled level for every 20 anions, and up to as many empty ones that are spread over fewer than ten atoms. Our DFT code is version 0.2.0, and VASP is version 6.6.1, in our patched build r10. PET-MAD gives forces in two ways, as the gradient of its energy and by a quicker direct prediction, which needn't agree with it. This cell was quenched with the gradient, and the glasses in the method's own check against measurements with the direct forces. The optical permittivity is from r²SCAN in VASP.", "check_against_measurements": {"summary": "Barriers for holes were compared with 18 photoemission values from three groups, mostly of simple oxides on GaN. A change of insulator within one group's values was 0.63 eV off, against 1.03 eV for predicting no change, but among the metal oxides alone it was hardly better than predicting no change. Barriers for electrons failed the same check (1.6 eV off, no better than no change), and oxynitrides, the interface's own dipole and the other properties are unchecked.", "properties": {"barrier for holes": {"bar": "missed, with an error in a change of 0.63 eV, where 0.5 was allowed and predicting no change gives 1.03", "least_change_taken_as_resolved": "0.65 eV"}}, "failed": {"barrier for electrons": "an error in a change of 1.63 eV, against a bar of 0.50 and 1.60 for predicting no change"}}, "known_limit": "Against 12 measured cases on GaN and SiC, ten of this method's conduction edges were within about 0.8 eV, as often high as low. MgO's was about 3 eV too low, and that of an oxide of Al and Ti 1.5 eV too high. So a change in the barrier for electrons between insulators was no better than predicting none.", "caveats": ["By our own rule, a cell is partly crystallised if its cations' strongest Bragg peak is over half a perfect crystal's. Glassy ones have 0.15 to 0.4 of it, and some lie between.", "The hybrid's gaps of these glasses can miss those of real films by about 2 eV either way. Silica's is 9.9 eV against a measured 8.9 (Afanas'ev and Stesmans, 2000), and MgO's barriers on GaN are 2.3 eV for holes and 0.1 for electrons, against a measured 1.2 and 2.8 (Supardan and colleagues, 2019)."], "quench_ps": 14.1, "partly_crystallised": false, "density_g_cm3": 3.943, "optical_permittivity_zz": 4.434, "gap_ev": {"r2scan": 3.402, "hse06": 4.566, "dielectric_dependent_pbe0": 5.099, "dielectric_dependent_pbe0_with_vibrations": 4.909}, "cations": {"Ti": {"anions_around": 5.167, "median_bond_angstrom": 1.904}, "Y": {"anions_around": 7.2, "median_bond_angstrom": 2.344}}, "largest_force_left_ev_angstrom": 0.044, "structure_from_learned_potential": {"lattice_angstrom": [[10.858, 0.0, 0.0], [0.0, 10.858, 0.0], [0.0, 0.0, 10.858]], "sites_fractional": [["O", 0.6329, 0.8249, 0.4345], ["Ti", 0.4099, 0.4597, 0.9852], ["O", 0.0867, 0.6821, 0.6556], ["O", 0.2969, 0.4137, 0.1014], ["Ti", 0.9309, 0.1234, 0.1289], ["O", 0.8048, 0.8264, 0.6687], ["O", 0.3688, 0.4582, 0.5836], ["Y", 0.6926, 0.2701, 0.9864], ["O", 0.2571, 0.2778, 0.2811], ["O", 0.2215, 0.9019, 0.1571], ["O", 0.457, 0.9757, 0.3266], ["O", 0.4988, 0.1223, 0.668], ["O", 0.4871, 0.7194, 0.2667], ["O", 0.8467, 0.1022, 0.9924], ["Ti", 0.1566, 0.8013, 0.7624], ["Ti", 0.8999, 0.444, 0.8823], ["O", 0.6904, 0.5762, 0.3826], ["O", 0.4797, 0.6131, 0.0059], ["Ti", 0.6479, 0.1863, 0.7261], ["O", 0.8896, 0.3586, 0.5721], ["O", 0.8918, 0.355, 0.0341], ["O", 0.7296, 0.4856, 0.9573], ["Ti", 0.3901, 0.2815, 0.1793], ["Ti", 0.9602, 0.2559, 0.6969], ["Ti", 0.0678, 0.0301, 0.5813], ["O", 0.9257, 0.5072, 0.2508], ["O", 0.6098, 0.4366, 0.5774], ["O", 0.4973, 0.3264, 0.0343], ["O", 0.2925, 0.5252, 0.3583], ["O", 0.6278, 0.1395, 0.1543], ["O", 0.8466, 0.2074, 0.2576], ["O", 0.5448, 0.607, 0.7401], ["Y", 0.79, 0.9481, 0.4929], ["Ti", 0.6575, 0.7295, 0.3046], ["O", 0.2684, 0.0285, 0.917], ["O", 0.6714, 0.89, 0.2015], ["Ti", 0.4282, 0.8222, 0.4093], ["O", 0.1781, 0.9425, 0.6759], ["O", 0.1862, 0.6325, 0.1221], ["Ti", 0.8237, 0.8327, 0.1258], ["Y", 0.0841, 0.8696, 0.3128], ["O", 0.8739, 0.605, 0.5341], ["O", 0.4492, 0.9108, 0.5639], ["O", 0.9129, 0.1212, 0.4859], ["O", 0.5719, 0.331, 0.7893], ["Y", 0.4804, 0.4921, 0.4131], ["Y", 0.4529, 0.0055, 0.8462], ["O", 0.0617, 0.3245, 0.3801], ["O", 0.7492, 0.3466, 0.403], ["O", 0.7755, 0.8379, 0.9677], ["Y", 0.6581, 0.6717, 0.9069], ["Ti", 0.913, 0.7026, 0.6908], ["Y", 0.1497, 0.463, 0.2424], ["O", 0.5067, 0.317, 0.3002], ["O", 0.382, 0.1198, 0.1327], ["Y", 0.3537, 0.7491, 0.0957], ["O", 0.5446, 0.8366, 0.7984], ["Ti", 0.0797, 0.6931, 0.0105], ["Ti", 0.4725, 0.7514, 0.6707], ["O", 0.6952, 0.3824, 0.1751], ["Ti", 0.9101, 0.2659, 0.4145], ["O", 0.1478, 0.0538, 0.4085], ["Ti", 0.537, 0.9958, 0.1755], ["Ti", 0.7564, 0.4691, 0.5201], ["O", 0.9869, 0.7753, 0.121], ["Ti", 0.8035, 0.4889, 0.124], ["Ti", 0.4751, 0.451, 0.7113], ["O", 0.3145, 0.7317, 0.7016], ["Ti", 0.235, 0.0462, 0.0738], ["Ti", 0.6657, 0.239, 0.2927], ["Ti", 0.9141, 0.6315, 0.3688], ["O", 0.027, 0.3688, 0.7946], ["O", 0.4511, 0.6768, 0.5089], ["O", 0.474, 0.9139, 0.0445], ["O", 0.9866, 0.5612, 0.9696], ["Ti", 0.4825, 0.0743, 0.5014], ["O", 0.266, 0.8035, 0.4048], ["O", 0.9177, 0.9735, 0.2025], ["Y", 0.2369, 0.6288, 0.5215], ["O", 0.7444, 0.6635, 0.1357], ["O", 0.3546, 0.4503, 0.8331], ["O", 0.0735, 0.6597, 0.3769], ["O", 0.0968, 0.1373, 0.1036], ["Ti", 0.1977, 0.208, 0.4332], ["O", 0.6327, 0.101, 0.8711], ["O", 0.6308, 0.1206, 0.4198], ["O", 0.8459, 0.7783, 0.3268], ["O", 0.9907, 0.8995, 0.5045], ["O", 0.9775, 0.0825, 0.7262], ["O", 0.2147, 0.7622, 0.923], ["O", 0.3616, 0.177, 0.4759], ["Y", 0.8298, 0.9764, 0.822], ["O", 0.1166, 0.2094, 0.588], ["O", 0.7402, 0.0659, 0.6535], ["O", 0.9934, 0.8041, 0.8269], ["O", 0.8346, 0.5868, 0.7794], ["O", 0.81, 0.2778, 0.7923]]}, "structure_after_r2scan": {"lattice_angstrom": [[10.999, 0.187, -0.172], [0.187, 10.815, 0.154], [-0.172, 0.154, 10.791]], "sites_fractional": [["O", 0.6373, 0.8229, 0.4336], ["Ti", 0.3967, 0.4767, 0.9846], ["O", 0.0982, 0.6755, 0.6536], ["O", 0.2848, 0.4231, 0.0951], ["Ti", 0.9257, 0.1532, 0.1155], ["O", 0.8227, 0.8199, 0.6764], ["O", 0.3854, 0.4551, 0.58], ["Y", 0.6804, 0.2788, 0.9802], ["O", 0.2504, 0.2805, 0.2748], ["O", 0.2125, 0.9178, 0.1494], ["O", 0.4555, 0.9721, 0.3184], ["O", 0.4863, 0.1269, 0.6638], ["O", 0.4911, 0.7134, 0.272], ["O", 0.8373, 0.1072, 0.9892], ["Ti", 0.1679, 0.7875, 0.7652], ["Ti", 0.9234, 0.4426, 0.9054], ["O", 0.7014, 0.5768, 0.3787], ["O", 0.4709, 0.6239, 0.015], ["Ti", 0.6384, 0.1763, 0.7228], ["O", 0.9032, 0.3598, 0.569], ["O", 0.8842, 0.3382, 0.0486], ["O", 0.7476, 0.4976, 0.9599], ["Ti", 0.3819, 0.2904, 0.178], ["Ti", 0.9509, 0.2411, 0.6993], ["Ti", 0.0661, 0.0234, 0.5774], ["O", 0.9219, 0.5092, 0.2537], ["O", 0.6236, 0.4541, 0.5845], ["O", 0.4904, 0.3446, 0.0329], ["O", 0.2982, 0.5223, 0.3569], ["O", 0.6209, 0.1478, 0.1492], ["O", 0.8371, 0.2033, 0.2613], ["O", 0.5552, 0.6114, 0.7541], ["Y", 0.7916, 0.9389, 0.497], ["Ti", 0.6595, 0.732, 0.2995], ["O", 0.2609, 0.0378, 0.9115], ["O", 0.6703, 0.8959, 0.1992], ["Ti", 0.4334, 0.8204, 0.4093], ["O", 0.1772, 0.9311, 0.6773], ["O", 0.1879, 0.652, 0.139], ["Ti", 0.8308, 0.8593, 0.1325], ["Y", 0.0863, 0.8686, 0.305], ["O", 0.8804, 0.6072, 0.5336], ["O", 0.4504, 0.909, 0.5619], ["O", 0.9039, 0.1188, 0.4988], ["O", 0.5757, 0.3289, 0.7916], ["Y", 0.4888, 0.4968, 0.4087], ["Y", 0.4424, 0.0117, 0.8446], ["O", 0.0535, 0.3159, 0.3673], ["O", 0.743, 0.3407, 0.411], ["O", 0.7757, 0.8456, 0.9716], ["Y", 0.6441, 0.6884, 0.9334], ["Ti", 0.93, 0.6893, 0.6943], ["Y", 0.1473, 0.471, 0.2408], ["O", 0.5007, 0.321, 0.2992], ["O", 0.3772, 0.131, 0.1227], ["Y", 0.3486, 0.761, 0.1076], ["O", 0.5401, 0.842, 0.8038], ["Ti", 0.0814, 0.6968, 0.011], ["Ti", 0.4769, 0.7513, 0.6767], ["O", 0.6835, 0.3862, 0.1746], ["Ti", 0.907, 0.2616, 0.4151], ["O", 0.1397, 0.0492, 0.3994], ["Ti", 0.5332, 0.0041, 0.1713], ["Ti", 0.7649, 0.4707, 0.52], ["O", 0.9802, 0.771, 0.118], ["Ti", 0.7901, 0.4936, 0.1337], ["Ti", 0.4863, 0.4579, 0.7137], ["O", 0.3222, 0.7242, 0.7043], ["Ti", 0.2277, 0.0633, 0.0661], ["Ti", 0.6616, 0.2389, 0.2923], ["Ti", 0.9187, 0.6334, 0.3683], ["O", 0.0166, 0.3355, 0.8169], ["O", 0.4581, 0.6761, 0.5146], ["O", 0.4706, 0.9186, 0.0435], ["O", 0.0228, 0.539, 0.994], ["Ti", 0.4821, 0.0714, 0.499], ["O", 0.2729, 0.8001, 0.394], ["O", 0.9247, 0.9858, 0.1919], ["Y", 0.2473, 0.6259, 0.5187], ["O", 0.7271, 0.6613, 0.1369], ["O", 0.3606, 0.4652, 0.8247], ["O", 0.0771, 0.655, 0.3776], ["O", 0.0873, 0.1557, 0.0864], ["Ti", 0.1895, 0.2006, 0.4258], ["O", 0.6234, 0.0991, 0.8722], ["O", 0.6244, 0.1183, 0.4149], ["O", 0.8478, 0.7826, 0.3176], ["O", 0.9934, 0.8953, 0.4957], ["O", 0.9766, 0.0663, 0.7243], ["O", 0.226, 0.7547, 0.93], ["O", 0.3551, 0.1662, 0.4637], ["Y", 0.8231, 0.9779, 0.8216], ["O", 0.1163, 0.197, 0.582], ["O", 0.7171, 0.0447, 0.6507], ["O", 0.0106, 0.7738, 0.8402], ["O", 0.8728, 0.5616, 0.7793], ["O", 0.7998, 0.243, 0.7686]]}, "run_times": ["r²SCAN and HSE06 on the channel's crystal in our DFT code (4 atoms): 11 s on 16 vCPUs (Intel Xeon).", "melt and quench of the insulator on the channel with PET-MAD, 10 runs (291 atoms): 898 to 1,803 s each on 16 vCPUs (AMD EPYC, Intel Xeon).", "r²SCAN relaxation of the stack in our DFT code, 10 runs (381 atoms): 363 to 919 s each on 16 vCPUs (AMD EPYC, Intel Xeon).", "melt, quench and vibrations of the glass with PET-MAD, on its energy's gradient, 6 runs (97 atoms): 3,360 to 3,659 s each on 4 vCPUs (AMD EPYC).", "r²SCAN relaxation of the glass in our DFT code, 6 runs (97 atoms): 145 to 357 s each on 16 vCPUs (AMD EPYC).", "levels of the glass in our DFT code, once with HSE06 and twice with dielectric-dependent PBE0, 6 runs (97 atoms): 196 to 452 s each on 16 vCPUs (AMD EPYC, Intel Xeon)."]}